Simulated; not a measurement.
{"formula": "ZnS", "space_group": "P3m1", "property": "Bader charges", "method": {"name": "r²SCAN, with Bader's analysis of the density", "program": "our DFT code", "known_error": "In our tests on over 100 crystals, our DFT code's and VASP's mean charges of an element differed by 0.01 e in the median, and by about 0.3 e at most, in perchlorates, where our DFT code's match a calculation with all the electrons."}, "notes": ["A Bader charge is not an oxidation state: in a salt it's usually smaller, and in an alloy it also counts how the atoms share the space.", "Our own script averages the atoms' charges, and gives any maximum of the density on a bond between two like atoms of a non-metal or metalloid to those atoms.", "The remaining notes are on the crystal's structure and ground state.", "The gap in r²SCAN is typically 20 to 30% too narrow, by our tests."], "structure": {"cell": {"a": 3.81, "c": 31.133}, "sites": [["Zn", "1a", 0, 0, 0], ["Zn", "1a", 0, 0, 0.2002], ["Zn", "1a", 0, 0, 0.4004], ["Zn", "1a", 0, 0, 0.7002], ["Zn", "1b", "1/3", "2/3", 0.1001], ["Zn", "1b", "1/3", "2/3", 0.5003], ["Zn", "1b", "1/3", "2/3", 0.8001], ["Zn", "1c", "2/3", "1/3", 0.3003], ["Zn", "1c", "2/3", "1/3", 0.6002], ["Zn", "1c", "2/3", "1/3", 0.9001], ["S", "1a", 0, 0, 0.0749], ["S", "1a", 0, 0, 0.2751], ["S", "1a", 0, 0, 0.4753], ["S", "1a", 0, 0, 0.7751], ["S", "1b", "1/3", "2/3", 0.1752], ["S", "1b", "1/3", "2/3", 0.5752], ["S", "1b", "1/3", "2/3", 0.8751], ["S", "1c", "2/3", "1/3", 0.3753], ["S", "1c", "2/3", "1/3", 0.6752], ["S", "1c", "2/3", "1/3", 0.975]], "relaxed_in": "r²SCAN", "starting_structure": "a calculated one from the Materials Project"}, "values": {"mean_charges_e": {"Zn": 0.97, "S": -0.97}, "mean_basin_volumes_Å3": {"Zn": 13.1, "S": 26.0}}, "ground_state": {"method": "r²SCAN", "program": "our DFT code", "energy_above_hull_meV_per_atom": 0, "magnetic_order": "none"}, "run_times": {"this_property": ["Our DFT code, r²SCAN single point with Bader charges (20 atoms, 144 k-points): 54 s on 4 vCPUs (AMD EPYC)."]}}